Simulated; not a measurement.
{"formula": "YRh2Pt", "space_group": "R-3m", "property": "relaxed structure and formation energy", "method": {"name": "r²SCAN", "program": "dft", "known_error": "On alloys and other crystals with few anions or none in our tests, it missed measured formation enthalpies by 0.05 eV per atom and volumes by 1.5% on average. Its competing phases and elements may have used any of our builds. Put on one zero, their energies agreed within 0.13 meV per atom in nine of ten, but about one magnetic run in fifty ended in another state."}, "notes": ["A learned potential took the relaxation's first steps, and DFT finished it. No distortion of lower symmetry was looked for, except any that an order of spins or orbitals brings, so the crystal may be unstable against one.", "The values with spin–orbit coupling rest on a further run, with no atom moved. All the others leave it out.", "The hull is built from a list of measured and predicted phases of these elements, in the same method. Most of those were relaxed by a learned potential and then loosely by DFT, which in a few left the potential's cell as it was.", "In our tests the cohesive energies of 22 transition metals missed by 0.4 eV per atom on average, and a compound carries its elements' errors in proportion.", "The states at the Fermi level are averaged over about 0.1 eV.", "A label such as Y1 counts that element's sites, in the structure's order.", "The formation energy is relative to hcp Y (ferromagnetic in r²SCAN, unlike the real metal; the moments lower that metal by about 40 meV per Y atom), fcc Rh and fcc Pt.", "Our list of phases has no other structure of this formula, so none was compared."], "values": {"formation_energy_eV_per_atom": -0.774, "energy_above_hull_meV_per_atom": 0, "cohesive_energy_eV_per_atom": 5.94, "band_gap_eV": 0.0, "states_at_fermi_level_per_eV_per_atom": 0.45, "unenhanced_sommerfeld_coefficient_mJ_per_K2_per_mol_of_atoms": 1.06, "density_g_per_cm3": 11.65, "volume_Å3_per_atom": 17.45, "magnetic_order": "none", "formation_energy_with_spin_orbit_eV_per_atom": -0.766, "band_gap_with_spin_orbit_eV": 0.0, "states_at_fermi_level_with_spin_orbit_per_eV_per_atom": 0.47, "dimensions_of_bonding": 3, "is_polar": false, "nearest_neighbours_Å": {"Rh–Rh": 2.6, "Rh–Pt": 2.65, "Y–Rh": 3.0, "Y–Pt": 3.03}, "neighbours": {"Y1": "6 Pt at 3.03 Å, 12 Rh at 3.42 Å and 2 Y at 3.64 Å", "Y2": "9 Rh (6 at 3.00 and 3 at 3.30 Å), 3 Pt at 3.12 Å and 4 Y (3 at 3.38 and 1 at 3.64 Å)", "Rh": "4 Rh (2 at 2.60 and 2 at 2.65 Å), 3 Pt (1 at 2.65, 1 at 2.67 and 1 at 2.68 Å) and 5 Y (2 at 3.00, 1 at 3.30 and 2 at 3.42 Å) [icosahedron]", "Pt1": "6 Rh at 2.67 Å and 6 Y at 3.12 Å [icosahedron]", "Pt2": "6 Rh (3 at 2.65 and 3 at 2.68 Å), 3 Y at 3.03 Å and 3 Pt at 3.03 Å"}, "lowest_mixture_of_other_formulas": [{"formula": "Y3Rh8Pt", "space_group": "R-3m", "share_of_atoms": 0.6, "formation_energy_eV_per_atom": -0.666, "structure_is_by_analogy": true}, {"formula": "YPt2", "space_group": "Cmcm", "share_of_atoms": 0.3, "formation_energy_eV_per_atom": -1.216, "structure_is_from": "our own calculations"}, {"formula": "Rh", "share_of_atoms": 0.1}], "energy_above_that_mixture_meV_per_atom": -10}, "structure": {"cell": {"a": 5.252, "c": 26.299}, "sites": [["Y", "3a", 0, 0, 0], ["Y", "6c", 0, 0, 0.1384], ["Rh", "18h", 0.1653, 0.8347, 0.2499], ["Pt", "3b", 0, 0, 0.5], ["Pt", "6c", 0, 0, 0.3331]], "relaxed_in": "r²SCAN", "before_relaxation": {"source": "a guess, made by putting other elements into another crystal's structure, and relaxing or resizing it with learned potentials", "space_group": "R-3m", "cell": {"a": 5.279, "c": 26.235}, "sites": [["Y", "3a", 0, 0, 0], ["Y", "6c", 0, 0, 0.1381], ["Rh", "18h", 0.1652, 0.8348, 0.2501], ["Pt", "3b", 0, 0, 0.5], ["Pt", "6c", 0, 0, 0.333]]}}, "notes_on_the_results": {"notes": ["The YPt₂ in the mixture lies 45 meV per atom below a measured form, which is in space group Fd-3m (COD 2310882).", "The relaxed crystal is itself among the listed phases, one built by analogy with a form of YRh₂Ga.", "No lower state came from starting with parallel spins."]}, "run_times": {"relaxation_and_ground_state": ["The learned potential PET-MAD, first guess at the structure, which DFT may not use (12 atoms): 12 s on 4 vCPUs (AMD EPYC).", "r²SCAN single point, 5 runs (12 atoms): from 11 s (196 k-points, light settings) to 25 s (500 k-points) on 4 vCPUs (AMD EPYC), summing to 89 s.", "r²SCAN relaxation, 2 runs (12 atoms, 4 steps): 8 s (196 k-points) and 13 s (500 k-points) on 16 vCPUs (AMD EPYC).", "r²SCAN single point with band energies (12 atoms, 256 k-points, bands at 150 k-points): 13 s on 16 vCPUs (AMD EPYC).", "r²SCAN single point with density of states (12 atoms, 108 k-points, 864-point k-mesh for the density of states): 9 s on 16 vCPUs (AMD EPYC).", "r²SCAN+SOC single point with density of states (12 atoms, 108 k-points, 864-point k-mesh for the density of states): 20 s on 16 vCPUs (AMD EPYC).", "Together these used 24 vCPU-minutes."]}}